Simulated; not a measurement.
{"formula": "Hf2RuPd", "space_group": "Fm-3m", "property": "Mössbauer parameters", "of": {"nucleus": "99Ru"}, "method": {"name": "r²SCAN", "program": "dft", "known_error": "In our tests its isomer shifts missed 11 measured ones by 0.06 mm/s on average, of a range of 1.9."}, "notes": ["The parameters are for atoms at rest. Velocities are for the γ ray of 89.4 keV.", "The isomer shift is against Ru metal, from the density at the nucleus by a straight line that is fitted to the measured shifts of 11 sites. Four of those are complex ions, which we calculated in salts of our own choice.", "The values leave out spin–orbit coupling."], "values": {"sites": {"Ru": {"isomer_shift_mm_per_s": 0.19, "quadrupole_coupling_mm_per_s": 0}}}, "structure": {"cell": {"a": 6.541}, "sites": [["Hf", "8c", 0.25, 0.25, 0.25], ["Ru", "4a", 0, 0, 0], ["Pd", "4b", 0.5, 0.5, 0.5]], "relaxed_in": "r²SCAN", "starting_structure": "a calculated one from the Alexandria database"}, "ground_state": {"method": "r²SCAN", "program": "dft", "energy_above_hull_meV_per_atom": 89, "magnetic_order": "none"}, "notes_on_the_results": {"notes": ["By Löwdin's projections, Ru's d orbitals hold 7.43 electrons. These counts move charge from anions to cations, so they compare only between sites with like neighbours, and to about 0.03 electron."]}, "run_times": {"this_property": ["r²SCAN single point with electric field gradients, 2 runs (4 atoms): 18 s (18×18×18 k-mesh) and 50 s (24×24×24 k-mesh) on 4 vCPUs (Intel Xeon).", "r²SCAN single point (4 atoms, 15×15×15 k-mesh): 23 s on 4 vCPUs (Intel Xeon).", "Together these used 6.1 vCPU-minutes."]}}